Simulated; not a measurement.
{"formula": "Nb5Pd4As4", "space_group": "I4/m", "property": "electron–phonon coupling and superconductivity", "method": {"name": "Harmonic phonons and their coupling to the electrons by linear response in PBEsol, without spin–orbit coupling, and then the isotropic Eliashberg equations, with an assumed μ* of 0.13, the conventional value (arXiv:cond-mat/9604124), which we take at the phonons' root mean square energy", "program": "dft", "known_error": "In our tests on 33 superconductors, which were without spin–orbit coupling, it missed the measured transition temperatures by a factor of about two on average, and 19 values of λ that are inferred from experiment by a factor of 1.4."}, "notes": ["The mesh of phonons stands for a supercell 11 Å wide. The electrons' smearing of 0.4 eV, with which the phonons were calculated, can hide a weak charge-density wave. For the sums over the Fermi surface, the phonons and their coupling were interpolated onto a much denser mesh.", "Our own script gets the gap at 0 K, which is Δ and not 2Δ, from the isotropic transition by Mitrović's fit, the coherence length from that gap, and the penetration depth from λ and the plasma energy, as means over directions for a crystal without defects.", "It's in PBEsol since the DFT code's linear response in r²SCAN, as we've set it up, could have outlasted the time that we give a run."], "structure": {"cell": {"a": 10.549, "c": 3.78}, "sites": [["Nb", "2a", 0, 0, 0], ["Nb", "8h", 0.3119, 0.3819, 0], ["Pd", "8h", 0.1112, 0.5963, 0], ["As", "8h", 0.0659, 0.2444, 0]], "relaxed_in": "r²SCAN", "starting_structure": "a measured one from the Crystallography Open Database"}, "values": {"electron_phonon_coupling_lambda": 0.51, "lambda_by_the_element_that_moves": {"Nb": 0.22, "Pd": 0.18, "As": 0.11}, "three_lowest_branches_share_of_lambda_percent": 17, "most_strongly_coupled_share_of_the_zone_that_gives_half_of_lambda_percent": 44, "superconducting_temperature_K": 1.2, "superconducting_temperature_at_other_mu_star_K": {"0.10": 2.0, "0.16": 0.62}, "superconducting_temperature_anisotropic_K": 1.5, "superconducting_temperature_by_mcmillans_formula_K": 1.3, "superconducting_temperature_by_allen_and_dynes_formula_K": 1.4, "superconducting_gap_meV": 0.18, "gap_spread_percent": 67, "london_penetration_depth_nm": 97, "coherence_length_nm": 210, "sommerfeld_coefficient_with_phonon_enhancement_mJ_per_K2_per_mol_of_formula_units": 23, "states_of_both_spins_at_fermi_level_per_eV_per_atom": 0.51, "plasma_energy_eV": 2.5, "root_mean_square_fermi_speed_1e6_m_per_s": 0.27, "coupling_weighted_logarithmic_mean_phonon_energy_meV": 15, "coupling_weighted_root_mean_square_phonon_energy_meV": 17, "lambda_times_mean_square_phonon_energy_meV2": 150, "phonon_energy_below_which_half_of_lambda_lies_meV": 15, "highest_phonon_energy_meV": 37}, "ground_state": {"method": "r²SCAN", "program": "dft", "energy_above_hull_meV_per_atom": 77, "magnetic_order": "none"}, "notes_on_the_results": {"notes": ["The values aren't for the structure given, but for the one to which it relaxes again in PBEsol, where its volume is 2.3% smaller.", "The anisotropic transition temperature is from equations that let the gap vary over the Fermi surface, and follow the density of states away from the Fermi level. At a quarter of that temperature, the middle 90% of the states at the Fermi level have gaps of 0.15 to 0.29 meV, a spread of 67% of their mean.", "With an eighth of the points on the mesh for the Fermi surface, λ comes out within 1%, and the transition within 0.1 K. The full mesh's density of states is within 3% of the converged one. The phonons' own mesh wasn't refined. The phonons were calculated directly at none of the wavevectors that would double the primitive cell, so an instability there could be missed."]}, "run_times": {"this_property": ["PBEsol single point, 2 runs (13 atoms): 7 s (48 k-points) and 32 s (648 k-points) on 4 vCPUs (Intel Xeon).", "PBEsol relaxation (13 atoms, 180 k-points, 6 steps): 13 s on 16 vCPUs (Intel Xeon).", "PBEsol DFPT electron–phonon coupling with its ground state, Boltzmann resistivity and Eliashberg equations (13 atoms, 9×9×9 k-mesh, 3×3×3 q-mesh, 22×22×22 fine k- and q-mesh): 6.4 h on 60 vCPUs (Intel Xeon).", "Together these used 382 vCPU-hours."]}}